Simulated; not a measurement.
{"formula": "Cu2HgGeSe3S", "space_group": "Cm", "property": "Seebeck coefficient against doping and temperature", "of": {"carriers": "holes"}, "method": {"name": "Boltzmann equation at a constant relaxation time, on HSE06's bands with spin–orbit coupling, as our own script fitted them to its levels and r²SCAN's", "program": "The DFT code and BoltzTraP2 26.3.1", "known_error": "In our tests on five undoped semimetals at 300 K, it had the wrong sign in two, and missed the measured coefficients by 8 to 79 μV/K, while it gave another, Fe₂VAl, a false gap of about 1 eV. In later tests with the DFT code on ScAs and WSi₂, whose bands overlap by over 1 eV, it had the right signs, and missed their small coefficients by up to 7 μV/K. In our tests on 16 doped crystals with gaps under 1 eV in r²SCAN, it missed 66 measured coefficients by 20 μV/K in the median, and nine in ten by under 70."}, "notes": ["BoltzTraP2 interpolated the bands from 496 k-points that symmetry leaves distinct, and misses further points near the edges by about 6 meV.", "The undoped values hang on the gap, and the coefficient above all on the assumption that electrons and holes have the same relaxation time. At 300 and 600 K they hold only for a perfect crystal, since a real one's defects can outnumber so few carriers. At 300 K the coefficient can be tens of μV/K off, since the sums count no state over 18 kT from the Fermi level.", "Each mass is that of one parabolic band with as many holes and the same conductivity or Seebeck coefficient. Those are of the holes alone, and count the undoped crystal's own among them.", "The values without an axis are for grains of all orientations side by side. In so low a symmetry the axes are the conductivity's principal ones, which are found anew at each doping and temperature.", "While one sign of carrier conducts, the coefficient depends on how the relaxation time changes with energy, and not on its length. The second set of values has scattering in proportion to the density of states, which in doped crystals missed measurements by more, nearly always falling short, and sometimes had the wrong sign.", "Doping only moves the Fermi level in the static crystal's bands, which is crude at 10²¹ per cm³. Phonon drag and polarons are left out, and whether the crystal can be so doped or so heated isn't calculated.", "The remaining notes are on the crystal's structure and ground state.", "r²SCAN puts Cu's and Ag's filled d levels too high, so such a compound's gap is typically 0.6 to 1.1 eV too narrow, and can close."], "caution": "Some of these results are doubtful; see the notes after them.", "values": {"net_doping_per_cm3": [1e+18, 1e+19, 1e+20, 1e+21], "seebeck_coefficient_microvolt_per_K": {"300 K": [459, 273, 132, 49], "600 K": [585, 401, 221, 98], "900 K": [71, 459, 289, 138]}, "seebeck_coefficient_with_scattering_by_density_of_states_microvolt_per_K": {"300 K": [345, 168, 65, 9], "600 K": [261, 287, 126, 27], "900 K": [-364, 19, 176, 50]}, "seebeck_coefficient_by_axis_microvolt_per_K": {"best conducting": {"300 K": [445, 259, 119, 41], "600 K": [568, 380, 202, 84], "900 K": [146, 441, 266, 122]}, "second": {"300 K": [476, 287, 139, 52], "600 K": [595, 412, 230, 105], "900 K": [31, 468, 300, 148]}, "third": {"300 K": [485, 301, 155, 57], "600 K": [614, 435, 250, 108], "900 K": [10, 482, 315, 148]}}, "conductivity_over_relaxation_time_1e18_per_ohm_m_s": {"300 K": [0.053, 0.51, 4.7, 36], "600 K": [0.046, 0.45, 4.3, 35], "900 K": [0.1, 0.41, 3.9, 33]}, "conductivity_over_relaxation_time_by_axis_1e18_per_ohm_m_s": {"best conducting": {"300 K": [0.095, 0.9, 7.4, 43], "600 K": [0.071, 0.7, 6.4, 42], "900 K": [0.13, 0.57, 5.3, 39]}, "second": {"300 K": [0.039, 0.38, 3.8, 32], "600 K": [0.037, 0.37, 3.7, 32], "900 K": [0.099, 0.35, 3.4, 30]}, "third": {"300 K": [0.026, 0.25, 2.8, 31], "600 K": [0.029, 0.29, 3.0, 31], "900 K": [0.09, 0.3, 3.0, 29]}}, "undoped_seebeck_coefficient_microvolt_per_K": {"300 K": -688, "600 K": -337, "900 K": -221}, "undoped_seebeck_coefficient_with_scattering_by_density_of_states_microvolt_per_K": {"300 K": -980, "600 K": -490, "900 K": -318}, "undoped_seebeck_coefficient_by_axis_microvolt_per_K": {"best conducting": {"300 K": -492, "600 K": -255, "900 K": -173}, "second": {"300 K": -779, "600 K": -374, "900 K": -244}, "third": {"300 K": -845, "600 K": -397, "900 K": -252}}, "undoped_conductivity_over_relaxation_time_1e18_per_ohm_m_s": {"300 K": 1.2e-05, "600 K": 0.011, "900 K": 0.14}, "undoped_conductivity_over_relaxation_time_by_axis_1e18_per_ohm_m_s": {"best conducting": {"300 K": 1.3e-05, "600 K": 0.012, "900 K": 0.15}, "second": {"300 K": 1.1e-05, "600 K": 0.011, "900 K": 0.14}, "third": {"300 K": 1e-05, "600 K": 0.01, "900 K": 0.13}}, "undoped_carriers_of_each_sign_per_cm3": {"300 K": 35000000000000.0, "600 K": 3.8e+16, "900 K": 5.6e+17}, "fermi_level_below_the_valence_band_top_eV": {"300 K": [-0.06, 0.0, 0.09, 0.29], "600 K": [-0.2, -0.08, 0.05, 0.27], "900 K": [-0.36, -0.2, -0.01, 0.24]}, "conductivity_mass_in_electron_masses": {"300 K": [0.53, 0.55, 0.6, 0.79], "600 K": [0.62, 0.62, 0.65, 0.81], "900 K": [0.7, 0.71, 0.73, 0.86]}, "seebeck_mass_in_electron_masses": {"300 K": [0.77, 0.82, 1.1, 1.6], "600 K": [1.1, 1.1, 1.2, 1.7], "900 K": [1.4, 1.4, 1.4, 1.8]}, "highest_power_factor_over_relaxation_time_1e10_W_per_m_K2_s": {"300 K": 8.8, "600 K": 33, "900 K": 62}, "doping_at_that_power_factor_per_cm3": {"300 K": 2e+20, "600 K": 1e+21, "900 K": 1e+21}, "seebeck_coefficient_at_that_power_factor_microvolt_per_K": {"300 K": 98, "600 K": 98, "900 K": 138}, "with_a_coefficient_of_at_least_100_microvolt_per_K": {"highest_power_factor_over_relaxation_time_1e10_W_per_m_K2_s": {"300 K": 8.7, "600 K": 33}, "doping_at_that_power_factor_per_cm3": {"300 K": 2e+20, "600 K": 9e+20}, "seebeck_coefficient_at_that_power_factor_microvolt_per_K": {"300 K": 101, "600 K": 100}}, "gap_of_these_bands_eV": 0.58}, "structure": {"cell": {"a": 8.075, "b": 8.102, "c": 6.767, "beta": 126.16}, "sites": [["Cu", "4b", 0, 0.2353, 0], ["Hg", "2a", 0.4936, 0, 0.4832], ["Ge", "2a", 0.9997, 0, 0.481], ["Se", "2a", 0.631, 0, 0.2065], ["Se", "4b", 0.1321, 0.2291, 0.7593], ["S", "2a", 0.0923, 0, 0.2219]], "relaxed_in": "r²SCAN", "starting_structure": "a calculated one from the Open Quantum Materials Database"}, "ground_state": {"method": "r²SCAN", "program": "dft", "energy_above_hull_meV_per_atom": 11, "magnetic_order": "none"}, "notes_on_the_results": {"notes": ["The bands are r²SCAN's, corrected by a fit to HSE06's own levels at 52 k-points. Near the edges the fit misses a point that is left out of it by about 17 meV, on average.", "The bands have a gap of 0.58 eV, against a gap of 0.03 eV in r²SCAN with spin–orbit coupling. HSE06 was made self-consistent on a thin k-mesh, which can widen a narrow gap by about 0.05 eV.", "Within 0.3 eV of their top, the valence bands have maxima at Γ (one valley), at a point near k = (0, 0.03, 0) (one valley, with one spin, 0.06 eV lower) and at Γ (one valley, 0.19 eV lower). Here k is in the reciprocal axes of the conventional cell. Near the valence band's top the fit misses one of HSE06's own levels by 61 meV, so a valley there may be only the fit's, and the holes' masses and coefficients may be well off. Valleys with a barrier of under 15 meV between them count as one. Where the coupling parts the spins, a valley that is named for a point may lie beside it.", "If the real crystal has a gap, even HSE06 may leave it too narrow or closed, since the structure was relaxed without one, which can move the bonds that set it.", "The undoped crystal's own electrons and holes change the coefficient by 10 μV/K or more up to 10¹⁸ per cm³ at 600 K and up to 10¹⁹ at 900 K, and the second set's often at heavier doping and lower temperature too. Those values hang on the gap, and on giving electrons and holes the same relaxation time.", "The highest power factor is sought among the dopings of 10¹⁷ to 10²¹ per cm³ that give the coefficient the carriers' own sign, and leave the Fermi level within 0.5 eV of the gap. At 600 and 900 K it is still rising at one of those limits. At 300 and 600 K its coefficient is under 100 μV/K in size, so the carriers' own conduction of heat would leave a poor thermoelectric."]}, "run_times": {"this_property": ["r²SCAN+SOC single point with band energies, 10 runs (8 atoms, 294 k-points): from 44 s (bands at 6 k-points) to 86 s (bands at 116 k-points) on 16 vCPUs (AMD EPYC), summing to 10 min.", "Gaussian-process model of a hybrid's correction to the bands, 4 runs: 2 to 5 s each on 4 vCPUs (AMD EPYC), summing to 13 s.", "HSE06+SOC single point with band energies, 3 runs (8 atoms, 3×3×3 k-mesh, light settings): from 3.0 min (bands at 12 k-points) to 3.9 min (bands at 18 k-points) on 16 vCPUs (AMD EPYC), summing to 10 min.", "BoltzTraP2, band interpolation and Boltzmann transport (8 atoms, 10 bands, 496 irreducible k-points): 36 s on 4 vCPUs (AMD EPYC).", "BoltzTraP2, band interpolation and search for valleys (8 atoms, 10 bands, 496 irreducible k-points): 30 s on 4 vCPUs (AMD EPYC).", "Together these used 5.4 vCPU-hours."]}}